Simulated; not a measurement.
{"formula": "MnBr2", "space_group": "P-3m1", "property": "relaxed structure and ground state", "method": {"name": "vdW-DF2", "program": "VASP 6.6.1", "in_general": "The crystal is relaxed with density functional theory in VASP, a plane-wave PAW code, using vdW-DF2, a nonlocal van der Waals functional, with spin. DFT starts from a learned potential's guess (PET-MAD or PET-OMat) where that lies near the starting structure, and from the starting structure too where the guess goes far. A few collinear magnetic orders are tried wherever a moment survives, and the relaxation keeps the starting symmetry unless such an order lowers it. All this is at 0 K, for perfectly ordered crystals, without zero-point energy, spin–orbit coupling or a Hubbard U. VASP gives the energies, forces and stresses, and our own optimiser moves the atoms and the cell, with the stress corrected for the finite cutoff.", "caveats": ["This functional's exchange is a GGA's, which makes a magnetic insulator's gap far too narrow, or closes it. In our test rev-vdW-DF2 gave NiCl₂ 1.0 eV, where HSE06 gave 4.2."]}, "notes": ["This functional's exchange is a GGA's, which makes a magnetic insulator's gap far too narrow, or closes it. In our test rev-vdW-DF2 gave NiCl₂ 1.0 eV, where HSE06 gave 4.2."], "caution": "Some of these results are doubtful; see the notes after them.", "structure": {"cell": {"a": 3.981, "c": 6.374}, "sites": [["Mn", "1a", 0, 0, 0], ["Br", "2d", "1/3", "2/3", 0.2413]], "relaxed_in": "vdW-DF2", "starting_structure": "a calculated one from the Materials Project", "before_relaxation": {"space_group": "P-3m1", "cell": {"a": 3.871, "c": 6.483}, "sites": [["Mn", "1a", 0, 0, 0], ["Br", "2d", "1/3", "2/3", 0.2321]]}}, "values": {"volume_Å3_per_atom": 29.16, "density_g_per_cm3": 4.08, "formation_energy_eV_per_atom": -0.884, "band_gap_eV": 1.9, "least_direct_gap_eV": 1.91, "magnetic_order": "antiferromagnetic", "net_spin_moment_μB_per_formula_unit": 0.0, "largest_atomic_spin_moment_μB": 4.43}, "notes_on_the_results": {"notes": ["Relaxed MnBr₂: space group P-3m1, 3 atoms in the primitive cell, 29.16 Å³ per atom, 4.08 g/cm³", "Neighbours: Mn has 6 Br at 2.77 Å [MnBr₆ octahedron]. Br has 3 Mn at 2.77 Å. The shortest Mn–Mn distance is 3.98 Å.", "The strongest bonds, judged by their lengths, form layers, and the shortest contact between those is Br–Br at 4.02 Å.", "DFT ends in this structure both from the starting structure and from a learned potential's guess.", "Formation energy: −0.884 eV per atom, from antiferromagnetic γ-Mn (space group I4/mmm, not its usual form) and solid Br₂ (space group Cmce).", "Magnetism: antiferromagnetic, with no net moment. Spins are opposed in 2/3 of the Mn–Mn pairs at 3.98 Å. The moments within atomic spheres, whose radii are about 0.4 of each atom's shortest bond and so grow with it, are Mn ±4.43, Br ±0.03 μB.", "This is the lowest state found from six collinear starts. On the structure relaxed from parallel spins, rougher runs with fewer k-points give the states these energies in meV per Mn, by the share of Mn–Mn pairs that are opposed: this order (2/3 at 3.99 Å, all at 6.38 Å and 1/3 at 6.91 Å), −15.8; 2/3 at 3.99 Å, none at 6.38 Å and 1/3 at 6.91 Å, −15.5; 2/3 at 3.99 Å, none at 6.38 Å and 2/3 at 6.91 Å, −14.4; 2/3 at 3.99 Å, all at 6.38 Å and 2/3 at 6.91 Å, −13.9; parallel, 0. With each relaxed and with the full k-points, this state lies 16.3 meV per Mn below parallel spins. The list leaves out further states, from −2.9 up.", "By our own fit to the orders' energies, the Mn–Mn pairs at 3.99 Å favour opposed spins, yet this order has 1/3 of them parallel. So a non-collinear order, which this search leaves out, is likely to be lower.", "This order strains the crystal by up to 0.3% and shifts atoms by up to 0.02 Å, which is averaged out in the structure above. Before that averaging, Mn has 6 Br (4 at 2.76 and 2 at 2.78 Å).", "Band gap (vdW-DF2): 1.90 eV, indirect. The least direct gap is 1.91 eV. That is in the zone of the magnetic cell, which is 4 times as large as the crystal's primitive cell and folds its bands."]}, "run_times": {"this_calculation": ["VASP, vdW-DF2 single point, 11 runs (spin-polarised, light settings): from 19 s (3 atoms, 75 k-points) to 2.0 min (12 atoms, 48 k-points) on 16 vCPUs (AMD EPYC), summing to 7.8 min.", "The learned potential PET-OMat, finite-difference Hessian to precondition DFT's relaxation, 6 runs: from 9 s to 10 s (both of those: 3 atoms) on 4 vCPUs (Intel Xeon), summing to 56 s.", "VASP, vdW-DF2 relaxation, 6 runs (spin-polarised): from 70 s (3 atoms, 75 k-points, 3 steps) to 6.7 min (12 atoms, 72 k-points, 3 steps) on 16 vCPUs (AMD EPYC), summing to 19 min.", "VASP, vdW-DF2 single point with band energies (12 atoms, 72 k-points, bands at 146 k-points, spin-polarised): 14 min on 16 vCPUs (AMD EPYC).", "Together these used 11 vCPU-hours."]}}